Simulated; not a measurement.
{"formula": "MnFe2Te3", "space_group": "P2_1/m", "property": "Bader charges", "method": {"name": "r²SCAN+rVV10, with Bader's analysis of the density", "program": "our DFT code", "known_error": "In our tests on over 100 crystals, our DFT code's and VASP's mean charges of an element differed by 0.01 e in the median, and by about 0.3 e at most, in perchlorates, where our DFT code's match a calculation with all the electrons."}, "notes": ["Sites are numbered by element in the order of the structure's list, and are given only where an element's atoms differ by 0.05 e or more.", "A Bader charge is not an oxidation state: in a salt it's usually smaller, and in an alloy it also counts how the atoms share the space.", "Our own script averages the atoms' charges, and gives any maximum of the density on a bond between two like atoms of a non-metal or metalloid to those atoms.", "Electrons between the atoms, as in an electride, count as an atom's unless the density has a maximum there.", "The values leave out spin–orbit coupling.", "The remaining notes are on the crystal's structure and ground state.", "r²SCAN+rVV10 can give a metal moments that are too large, or that the real one lacks, and can choose the wrong order."], "caution": "The crystal's structure or ground state is in some doubt; see the notes after the results.", "structure": {"cell": {"a": 7.637, "b": 3.819, "c": 10.511, "beta": 104.49}, "sites": [["Mn", "2e", 0.2338, 0.25, 0.2036], ["Fe", "2e", 0.0381, 0.25, 0.9332], ["Fe", "2e", 0.5812, 0.25, 0.5768], ["Te", "2e", 0.5874, 0.25, 0.3274], ["Te", "2e", 0.7167, 0.25, 0.9895], ["Te", "2e", 0.9342, 0.25, 0.6765]], "relaxed_in": "r²SCAN+rVV10", "starting_structure": "a calculated one from the Alexandria database"}, "values": {"mean_charges_e": {"Mn": 0.83, "Fe": 0.46, "Te": -0.58}, "charges_of_unlike_sites_e": {"Fe1": 0.39, "Fe2": 0.52, "Te1": -0.55, "Te2": -0.56, "Te3": -0.63}, "mean_basin_volumes_Å3": {"Mn": 12.9, "Fe": 13.5, "Te": 36.2}}, "ground_state": {"method": "r²SCAN+rVV10", "program": "our DFT code", "energy_above_hull_meV_per_atom": 29, "magnetic_order": "antiferromagnetic", "kind_of_order_is_decided_in_this_method": false}, "notes_on_the_results": {"notes": ["The remaining notes are on the crystal's structure and ground state.", "The magnetic order is undecided, since the lowest states are too close to rank with confidence."]}, "run_times": {"this_property": ["Our DFT code, r²SCAN+rVV10 single point with Bader charges (24 atoms, 160 k-points, spin-polarised): 85 s on 16 vCPUs (AMD EPYC)."]}}